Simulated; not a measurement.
{"formula": "Pd5PtAu2", "space_group": "Pbam", "property": "plasma frequency and Fermi velocity", "method": {"name": "r²SCAN", "program": "The DFT code and BoltzTraP2 26.3.1", "known_error": "In our tests on 28 metals, its plasma frequencies missed the measured ones by 13% in the median and were mostly too high, most of all in the magnets Fe and FeSn, at 1.7 and 2.6 times the measured."}, "notes": ["The sums over the Fermi surface are at 300 K, without spin–orbit coupling. The plasma frequency is Drude's, unscreened. All electrons are taken to have one mean free path λ, which isn't calculated. Correlations that make electrons heavier are left out."], "caution": "Some of these results are doubtful; see the notes after them.", "structure": {"cell": {"a": 5.586, "b": 11.176, "c": 3.991}, "sites": [["Pd", "2a", 0, 0, 0], ["Pd", "4g", 0.0111, 0.2503, 0], ["Pd", "4h", 0.2402, 0.6232, 0.5], ["Pt", "2c", 0, 0.5, 0], ["Au", "4h", 0.2406, 0.8734, 0.5]], "relaxed_in": "r²SCAN", "starting_structure": "a calculated one from the Alexandria database"}, "values": {"plasma_frequency_eV": 5.06, "rms_fermi_velocity_1e5_m_per_s": 3.67, "resistivity_times_mean_free_path_1e-16_ohm_m2": 8.98, "lowest_plasma_frequency_eV": 4.98, "highest_plasma_frequency_eV": 5.2, "resistivity_times_mean_free_path_along_best_axis_1e-16_ohm_m2": 8.72, "resistivity_times_mean_free_path_along_worst_axis_1e-16_ohm_m2": 9.16}, "ground_state": {"method": "r²SCAN", "program": "dft", "energy_above_hull_meV_per_atom": 24, "magnetic_order": "none"}, "notes_on_the_results": {"notes": ["The plasma frequency is 5.20 eV along a, 4.99 along b and 4.98 along c, with a root mean square of 5.06. On their own k-mesh, these sums have 1.13 states per eV and atom at the Fermi level.", "The resistivity times λ is 8.72 × 10⁻¹⁶ Ω m² along a, 9.07 along c and 9.16 along b, with a harmonic mean of 8.98.", "A check of the slopes at some points suggests that the interpolation makes the plasma frequency about 5% too low."]}, "run_times": {"this_property": ["r²SCAN single point with band energies, 55 runs (16 atoms, 180 k-points): from 10 s (bands at 64 k-points) to 88 s (bands at 320 k-points) on 16 vCPUs, summing to 48 min.", "BoltzTraP2, band interpolation and Boltzmann transport, 5 runs (16 atoms, 20 bands): from 14 s (64 irreducible k-points) to 69 s (2,550 irreducible k-points) on 4 vCPUs (AMD EPYC), summing to 2.3 min.", "BoltzTraP2, band interpolation and Boltzmann transport, 2 runs (16 atoms, 20 bands): 2.8 min (6,800 irreducible k-points) and 14 min (13,959 irreducible k-points) on 32 vCPUs.", "Together these used 22 vCPU-hours."]}}